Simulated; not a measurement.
{"material": "amorphous SiO₂/largely crystalline HfO₂ with an oxide layer of 50% Nb and 50% Tb", "family": "dipole layers between amorphous silica and largely crystalline hafnia", "design": {"dopant": "Nb", "codopant": "Tb", "share": 50}, "added_cations_1e14_per_cm2": {"Nb": 3.63, "Tb": 3.63}, "method": "Learned potentials made this structure. NEP89 quenched the two films, and PET-MAD relaxed them, and then, with every mass set to 25 u, melted the middle of the stack at 5000 K, held it at 3200 K for 4.5 ps, cooled it to 1400 K in 9 ps and then to 100 K, and relaxed it. r²SCAN in our DFT code at 500 eV (PAW, Γ point, dipole correction) then relaxed it for up to 12 steps, towards 0.12 eV/Å. Atoms tagged 0 stayed where the potentials put them, and those tagged 2 moved as one body. The undoped stacks' and crystalline oxides' values were calculated beforehand in our DFT code, with the same PAW files. A threshold shift is the vacuum step of a blank, which is the same stack with a layer of HfO₂, less this stack's. The learned potential is poor for open 4f shells, so it melted Y in place of Tb, and only the DFT relaxation tells the two apart. There Tb is trivalent, with its 4f electrons held in the core, so their levels are left out of the gap.", "check_against_measurements": "This method missed its check: for six elements, differences between mean shifts were 0.32 V off, where 0.25 was allowed and predicting no change gives 0.44. That supports a large change's direction, and not its size. The other quantities are unchecked. No measured shift was compared for Nb. No measured shift was compared for Tb.", "limits": "There is no silicon channel, gate metal or fixed charge, and the layer was put at the interface by hand. The potentials have no explicit long-range electrostatics. PET-MAD's energies favour large dipoles more than r²SCAN's do, so it probably exaggerates differences between layers. The slab's free faces can set its gap. The melt's height is fixed by an assumed volume for each oxide, which the added thickness mostly repeats.", "note": "This is one small glass. Its step scatters from glass to glass by 0.6 to 1.2 V, depending on the layer, so only the mean of many is a prediction. A state's shares are as our DFT code divides it among the atoms, and another division would give other shares.", "caution": "Some of these results are doubtful; see the notes after them.", "zero_of_the_shifts": "The blank only adds HfO₂ to HfO₂, which should shift nothing, yet its vacuum step lies 0.26 ± 0.05 V from that of the stack with no layer, for an unknown cause. So the zero of these shifts is unsure by about that much, and those from the blank were mostly more negative than the measured ones. This layer's mean shift is negative from the blank and positive from the stack with no layer, so the calculation doesn't show which way it moves a threshold.", "threshold_shift_of_all_cells_V": {"mean": -0.138, "standard_error": 0.072, "cells": 128, "mean_from_the_stack_with_no_layer": 0.127}, "r2SCAN": {"vacuum_step_hafnia_less_silica_eV": -0.935, "slab_gap_eV": 3.524, "highest_filled_state_shares": {"Si": 0.0, "O": 0.94, "Hf": 0.04, "Nb": 0.0, "Tb": 0.01}, "lowest_empty_state_shares": {"Si": 0.02, "O": 0.33, "Hf": 0.03, "Nb": 0.61, "Tb": 0.01}, "threshold_shift_V": 0.084, "largest_force_left_eV_per_angstrom": 0.102, "dopants": {"Nb": {"effective_coordination_number": 4.46, "oxygen_bond_angstrom": 1.903, "share_of_its_oxygens_on_Si": 0.42, "share_of_its_oxygens_on_Hf": 0.32}, "Tb": {"effective_coordination_number": 5.14, "oxygen_bond_angstrom": 2.266, "share_of_its_oxygens_on_Si": 0.39, "share_of_its_oxygens_on_Hf": 0.39}}, "Si_O_Si_bridges": 40, "oxygens_on_one_Si": 16, "O_O_bonds": 0}, "structure_from_the_learned_potentials": {"cell_angstrom": [10.5, 10.5, 30.0], "elements": "Si O Si O O O O O O Si O O O O Si Si O Si O Si O O O O Si O Si Si O O Si O O Si Si Si O O O Si O Si O O O Si Si Si Si O O O O O O O O O O O Si Si O O Si O O Si O O O O O O O Hf Hf O O Hf O O O Hf O O Hf O Hf O O Hf O Hf O O Hf Hf O O Hf O O Hf O O O O Hf Hf Hf O O O O O Hf O Hf O O O O O O O O Hf Hf O O O Hf Hf Hf O O O O O O Hf Hf O O O O O O Nb Tb Tb O Nb O O Nb O O Tb O O Nb O Tb O O O", "tags": "000101000011010100011110011110011111011001010010000110010001110111100011112121111121212121212111112212112121222211122122222112111221221212221222111111111111111111111111", "positions_angstrom": [[9.522, 5.212, 6.671], [1.116, 10.161, 7.882], [8.882, 2.516, 6.664], [2.339, 9.483, 11.817], [2.77, 6.05, 5.839], [8.62, 0.744, 17.616], [8.828, 3.955, 5.888], [6.67, 3.954, 9.237], [2.35, 8.626, 5.957], [1.227, 9.735, 6.292], [4.224, 9.713, 14.698], [8.972, 5.47, 12.87], [7.623, 1.512, 6.397], [4.092, 8.105, 10.406], [9.323, 7.994, 6.611], [3.434, 4.381, 9.398], [2.025, 3.406, 5.576], [4.542, 7.228, 9.122], [2.175, 1.933, 7.627], [3.061, 0.277, 11.173], [8.576, 1.015, 10.882], [0.813, 1.812, 9.853], [2.539, 1.698, 11.751], [5.944, 7.46, 8.303], [6.15, 8.318, 6.923], [4.633, 0.09, 11.525], [2.662, 7.955, 11.271], [10.402, 7.944, 9.691], [2.924, 0.292, 9.574], [8.635, 5.38, 8.039], [1.447, 2.0, 6.17], [7.428, 9.165, 10.695], [6.346, 2.259, 11.174], [6.638, 4.659, 16.052], [8.603, 5.864, 11.363], [1.514, 2.742, 11.029], [1.71, 0.561, 5.449], [4.298, 3.059, 9.725], [5.887, 8.491, 12.8], [3.375, 7.465, 6.407], [9.518, 6.581, 5.829], [7.627, 1.704, 12.011], [7.717, 8.217, 6.503], [4.342, 5.694, 9.703], [3.365, 7.484, 8.033], [2.111, 4.739, 6.553], [3.502, 10.06, 16.123], [8.258, 4.146, 9.014], [6.875, 0.624, 7.564], [3.033, 4.495, 7.848], [9.944, 7.774, 8.117], [8.47, 8.238, 13.096], [0.594, 3.262, 12.255], [5.924, 9.937, 7.016], [8.842, 2.826, 8.262], [9.965, 9.473, 10.05], [4.935, 7.755, 5.952], [0.576, 4.932, 7.051], [10.242, 9.147, 5.923], [1.437, 7.669, 10.182], [8.506, 10.166, 9.984], [5.842, 2.655, 9.694], [5.98, 1.523, 8.556], [9.527, 6.932, 10.597], [7.312, 8.214, 12.011], [8.771, 4.487, 10.502], [9.937, 9.378, 18.847], [1.67, 0.915, 8.779], [10.326, 1.927, 6.293], [8.086, 10.448, 8.409], [2.137, 4.093, 10.354], [7.069, 0.539, 13.05], [6.402, 1.237, 18.9], [1.996, 9.554, 16.451], [1.42, 4.624, 24.546], [8.379, 5.424, 18.937], [8.426, 6.069, 23.016], [8.471, 1.215, 20.631], [8.381, 6.259, 20.818], [10.235, 7.776, 20.321], [5.442, 5.238, 17.026], [3.287, 1.07, 18.875], [6.669, 2.233, 22.54], [2.441, 2.384, 17.523], [1.414, 2.18, 24.484], [9.351, 3.703, 19.237], [3.169, 3.476, 24.123], [9.925, 8.222, 16.146], [6.67, 3.483, 24.127], [6.6, 6.603, 18.81], [4.924, 9.874, 24.543], [4.967, 5.016, 19.184], [10.167, 7.476, 22.525], [3.146, 2.429, 20.497], [4.913, 1.039, 20.928], [1.44, 1.076, 20.908], [0.068, 2.478, 20.378], [4.927, 10.398, 19.139], [6.674, 10.203, 22.73], [8.426, 9.881, 24.541], [6.506, 2.441, 20.453], [3.174, 4.947, 22.731], [4.712, 8.816, 20.379], [6.634, 7.786, 20.448], [10.17, 10.202, 22.719], [3.444, 3.654, 18.656], [3.168, 2.226, 22.535], [6.786, 5.467, 14.658], [4.924, 0.817, 23.021], [10.173, 8.73, 24.109], [1.421, 0.814, 23.008], [10.162, 2.23, 22.529], [8.085, 4.705, 16.864], [3.869, 6.678, 18.619], [1.374, 6.517, 20.947], [8.422, 2.188, 24.492], [4.924, 6.065, 23.02], [8.402, 8.835, 20.716], [3.175, 8.728, 24.113], [6.684, 7.481, 22.534], [3.177, 7.474, 22.53], [3.175, 10.199, 22.722], [4.918, 4.626, 24.551], [9.878, 6.762, 18.648], [9.915, 2.741, 15.09], [1.423, 7.433, 24.478], [6.792, 4.054, 19.299], [3.087, 7.442, 20.308], [5.272, 7.377, 16.936], [8.433, 7.437, 24.491], [6.672, 4.954, 22.737], [6.734, 9.242, 18.881], [8.421, 0.821, 23.014], [1.422, 6.06, 23.012], [4.313, 2.98, 14.972], [4.916, 2.183, 24.497], [1.61, 6.759, 16.89], [4.928, 7.434, 24.489], [8.423, 4.631, 24.548], [10.172, 4.948, 22.727], [4.955, 6.258, 20.892], [6.678, 8.731, 24.119], [10.169, 3.477, 24.119], [1.424, 9.874, 24.534], [1.551, 3.646, 20.608], [4.83, 3.58, 20.741], [2.957, 6.965, 12.503], [7.117, 6.616, 11.493], [6.124, 3.139, 15.764], [0.774, 8.277, 17.345], [2.27, 5.68, 15.105], [9.252, 2.688, 17.14], [3.969, 4.584, 13.921], [8.318, 10.32, 19.162], [2.6, 3.643, 15.963], [6.893, 7.719, 16.031], [5.295, 10.426, 13.244], [3.518, 1.212, 16.171], [0.178, 5.264, 14.595], [5.006, 6.451, 13.439], [0.63, 2.148, 18.232], [1.613, 8.415, 19.338], [9.902, 3.814, 13.604], [4.635, 1.613, 13.646], [8.611, 7.003, 14.835], [8.358, 2.832, 12.859], [4.117, 6.998, 15.36], [4.464, 9.405, 17.3]]}, "structure_after_r2SCAN": {"cell_angstrom": [10.5, 10.5, 30.0], "elements": "Si O Si O O O O O O Si O O O O Si Si O Si O Si O O O O Si O Si Si O O Si O O Si Si Si O O O Si O Si O O O Si Si Si Si O O O O O O O O O O O Si Si O O Si O O Si O O O O O O O Hf Hf O O Hf O O O Hf O O Hf O Hf O O Hf O Hf O O Hf Hf O O Hf O O Hf O O O O Hf Hf Hf O O O O O Hf O Hf O O O O O O O O Hf Hf O O O Hf Hf Hf O O O O O O Hf Hf O O O O O O Nb Tb Tb O Nb O O Nb O O Tb O O Nb O Tb O O O", "tags": "000101000011010100011110011110011111011001010010000110010001110111100011112121111121212121212111112212112121222211122122222112111221221212221222111111111111111111111111", "positions_angstrom": [[9.522, 5.212, 6.671], [1.116, 10.161, 7.882], [8.882, 2.516, 6.664], [2.357, 9.502, 11.798], [2.77, 6.05, 5.839], [8.714, 0.805, 17.354], [8.828, 3.955, 5.888], [6.67, 3.954, 9.237], [2.35, 8.626, 5.957], [1.227, 9.735, 6.292], [4.217, 9.862, 14.509], [8.994, 5.532, 12.825], [7.623, 1.512, 6.397], [4.099, 8.064, 10.438], [9.323, 7.994, 6.611], [3.453, 4.376, 9.389], [2.025, 3.406, 5.576], [4.542, 7.228, 9.122], [2.175, 1.933, 7.627], [3.092, 0.285, 11.148], [8.644, 1.077, 10.832], [0.826, 1.82, 9.848], [2.576, 1.709, 11.726], [5.944, 7.46, 8.303], [6.15, 8.318, 6.923], [4.67, 0.108, 11.438], [2.633, 7.971, 11.262], [10.416, 7.976, 9.673], [2.929, 0.282, 9.551], [8.635, 5.38, 8.039], [1.447, 2.0, 6.17], [7.46, 9.22, 10.636], [6.395, 2.266, 11.158], [6.71, 4.844, 15.833], [8.616, 5.905, 11.327], [1.548, 2.75, 11.008], [1.71, 0.561, 5.449], [4.311, 3.056, 9.725], [5.976, 8.582, 12.745], [3.375, 7.465, 6.407], [9.518, 6.581, 5.829], [7.708, 1.754, 11.983], [7.717, 8.217, 6.503], [4.366, 5.689, 9.697], [3.365, 7.484, 8.033], [2.111, 4.739, 6.553], [3.54, 10.297, 15.927], [8.258, 4.146, 9.014], [6.875, 0.624, 7.564], [3.033, 4.495, 7.848], [9.944, 7.774, 8.117], [8.586, 8.306, 12.98], [0.641, 3.302, 12.215], [5.924, 9.937, 7.016], [8.842, 2.826, 8.262], [10.007, 9.51, 10.032], [4.935, 7.755, 5.952], [0.576, 4.932, 7.051], [10.242, 9.147, 5.923], [1.453, 7.697, 10.138], [8.554, 10.216, 9.964], [5.854, 2.651, 9.694], [5.98, 1.523, 8.556], [9.548, 6.962, 10.566], [7.385, 8.293, 11.962], [8.778, 4.517, 10.487], [10.058, 9.556, 18.654], [1.67, 0.915, 8.779], [10.326, 1.927, 6.293], [8.086, 10.448, 8.409], [2.155, 4.105, 10.332], [7.203, 0.568, 13.004], [6.495, 1.457, 18.614], [2.023, 9.861, 16.246], [1.52, 4.838, 24.28], [8.464, 5.644, 18.699], [8.525, 6.283, 22.75], [8.556, 1.408, 20.375], [8.498, 6.455, 20.558], [10.338, 7.944, 20.056], [5.511, 5.419, 16.789], [3.388, 1.329, 18.588], [6.768, 2.447, 22.274], [2.479, 2.641, 17.257], [1.514, 2.394, 24.217], [9.383, 3.904, 19.058], [3.269, 3.69, 23.856], [9.986, 8.477, 15.957], [6.77, 3.697, 23.861], [6.694, 6.794, 18.574], [5.023, 10.088, 24.277], [5.049, 5.209, 18.92], [10.267, 7.69, 22.259], [3.232, 2.654, 20.23], [5.02, 1.249, 20.657], [1.548, 1.288, 20.632], [0.162, 2.692, 20.133], [5.01, 10.626, 18.882], [6.773, 10.417, 22.463], [8.526, 10.095, 24.274], [6.611, 2.646, 20.174], [3.273, 5.161, 22.465], [4.777, 9.037, 20.12], [6.684, 7.99, 20.185], [10.27, 10.416, 22.453], [3.474, 3.901, 18.406], [3.268, 2.44, 22.269], [6.816, 5.622, 14.425], [5.023, 1.032, 22.754], [10.273, 8.944, 23.843], [1.521, 1.028, 22.742], [10.262, 2.444, 22.263], [8.181, 4.959, 16.592], [3.969, 6.89, 18.346], [1.476, 6.722, 20.682], [8.521, 2.402, 24.226], [5.023, 6.279, 22.753], [8.478, 9.008, 20.453], [3.274, 8.942, 23.847], [6.783, 7.695, 22.268], [3.277, 7.688, 22.264], [3.275, 10.413, 22.456], [5.017, 4.84, 24.285], [10.004, 6.932, 18.369], [10.039, 2.831, 15.015], [1.523, 7.647, 24.212], [6.874, 4.243, 18.991], [3.189, 7.653, 20.039], [5.301, 7.56, 16.657], [8.533, 7.651, 24.225], [6.772, 5.168, 22.471], [6.792, 9.453, 18.66], [8.521, 1.036, 22.748], [1.522, 6.274, 22.746], [4.438, 3.143, 14.774], [5.016, 2.397, 24.23], [1.763, 7.051, 16.5], [5.028, 7.648, 24.223], [8.522, 4.845, 24.281], [10.272, 5.162, 22.46], [5.045, 6.469, 20.627], [6.778, 8.945, 23.853], [10.268, 3.691, 23.852], [1.524, 10.088, 24.267], [1.634, 3.859, 20.377], [4.933, 3.783, 20.464], [2.849, 6.962, 12.49], [7.137, 6.684, 11.446], [6.26, 3.298, 15.588], [0.875, 8.492, 17.097], [2.38, 5.9, 14.689], [9.2, 2.824, 16.992], [4.074, 4.632, 13.588], [8.413, 10.471, 18.945], [2.731, 3.879, 15.7], [7.004, 7.867, 15.906], [5.394, 10.515, 13.145], [3.602, 1.442, 15.939], [0.236, 5.368, 14.477], [5.16, 6.447, 13.097], [0.672, 2.404, 17.998], [1.727, 8.604, 19.058], [9.96, 3.899, 13.544], [4.815, 1.733, 13.502], [8.723, 7.103, 14.764], [8.403, 2.914, 12.811], [4.294, 7.116, 15.024], [4.523, 9.612, 17.061]]}, "notes_on_the_results": {"known_limit": "Where our DFT code holds a lanthanide's 4f shell in the core, it uses pslibrary's PAW files with an added f projector. That projector was set by agreement with VASP, so a repeat in VASP isn't wholly independent. "}, "run_times": ["melt and quench of 2 cells with the learned potential PET-MAD, 64 runs (168 atoms): 2,110 to 5,756 s each on 4 vCPUs (AMD EPYC, Intel Xeon).", "r²SCAN relaxation in our DFT code, 128 runs (168 atoms): 141 to 1,227 s each on 16 vCPUs (AMD EPYC, Intel Xeon).", "HSE06 single point in our DFT code, 4 runs (168 atoms): 643 to 1,823 s each on 16 vCPUs (AMD EPYC, Intel Xeon)."]}